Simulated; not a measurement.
{"subject": "Diffusion of one Co adatom on Au(111) under 3% of biaxial tension", "series": ["Adatoms on Au(111) under 3% of biaxial tension, in which the adatom changes", "Co adatoms on Au(111), under strain, in which the biaxial strain changes"], "substrate": "The cell has Au₆₄ and one adatom, in 11.95 × 11.95 Å at 60°, and is 22.6 Å high. It was cut from the fcc crystal (a = 4.101 Å in r²SCAN+rVV10), with close-packed rows along x, and its lowest 32 atoms are held. The clean slab was relaxed in each semilocal method, also from one random shake, which found nothing lower by over 0.02 eV. No other reconstruction was tried, whatever the real face does.", "method": {"r²SCAN+rVV10": "Plane-wave PAW in the DFT code, with a cutoff of 510 eV (the middle of a smooth one), 3 × 3 k-points centred on Γ, Gaussian smearing of 0.15 eV extrapolated to zero, and a dipole correction. Spin is collinear, with a free moment. Each site and saddle is converged to 0.03 eV/Å on DFT's own forces, and each saddle's DFT curvature along its path is negative or nearly zero, unless a doubt says otherwise. Forces had an SCF tolerance of 1e-6 eV an atom, which is looser than the default. Each energy had the default, and the program's search for lower electronic states.", "PBEsol": "Converged in the same way at its own lattice constant (-0.4%), with a cutoff of 420 eV. Its points began at r²SCAN+rVV10's, and it had no search of its own for other sites or paths.", "RPBE": "Converged in the same way at its own lattice constant (+2.4%), with a cutoff of 420 eV. Its points began at r²SCAN+rVV10's, and it had no search of its own for other sites or paths.", "search": "The learned potential PET-OMat-S v1.0.0, corrected to this case's 39 r²SCAN+rVV10 points, proposed the structures. From 6 unlike places it found 2 sites and traced 2 paths between sites, and 4 exchanges with one surface atom, of which DFT followed the lowest if it came within about 0.6 eV of the hops. Every energy here is DFT's, but which sites a saddle joins, and the stability of each point in other directions, rest on that corrected potential.", "left_out": "The energies have no zero-point or thermal part, and no spin–orbit coupling. The cell is neutral, and the surface has no defects but those named."}, "known_errors": ["No measurement on a strained, capped, alloyed or partly covered metal was compared. Against 87 measured barriers on flat faces, mostly of metals, r²SCAN+rVV10's median error is 26% (0.08 eV), more often too high than too low, which misses our mark of 20%. Between cases that share an adatom or a substrate and differ by over 0.1 eV, it has the right order in 169 of 186 pairs, with a mean error of 47% of the mean difference. The measurements have errors too, and those of different laboratories sometimes differ severalfold. On the 67 that all three have, the median errors are 25% in r²SCAN+rVV10, 26% in PBEsol and 19% in RPBE.", "Against 26 measured adsorption energies of metal atoms, nearly all on metals, r²SCAN+rVV10's median error is 26% (0.53 eV; always guessing the measured median gives 15%), and it binds too strongly in 21. That misses our mark of 10%.", "A harder search from other starts, begun on another potential, was made for 24 random cases of this sort. It changed none of 31 barriers by over 0.03 eV, and 2 more had a value in only one of the searches. Rearranged structures are only met by chance, and it met one over 0.1 eV below the usual search's lowest in 1 of those cases. In one its lowest site was 1.6 eV (20%) higher.", "In 15 random cases on flat metals, two more layers with a finer k-mesh and more vacuum changed barriers by a mean of 0.01 eV (2% of their mean size) and at most 0.03 eV, and adsorption energies by a mean of 0.04 eV (1% or less of their mean size) and at most 0.14 eV. In 1 case the larger cell gave no barrier. In one more the two cells' lowest sites were unlike structures, 2.8 eV apart.", "In 11 random cases on flat metals, a wider cell changed barriers by a mean of 0.01 eV (3% of their mean size) and at most 0.07 eV, and adsorption energies by a mean of 0.04 eV (1% of their mean size) and at most 0.11 eV. In one more the two cells' lowest sites were unlike structures, 1.1 eV apart."], "meanings": "An adsorption energy is from the clean slab and the free atom, and is negative where the atom binds. A barrier for hopping is the highest saddle on the lowest route that was found from the adatom's lowest site to a copy of it, less that site's energy. A structure counts as rearranged, and not as a site, if an atom of the slab has left its place, or if the adatom lies over 2 Å below where it would touch the slab from above (by covalent radii). In an exchange the adatom takes a surface atom's place, and that atom becomes the adatom. Its barrier also counts from the lowest site.", "energies_eV": {"barrier for hopping, in the easiest direction": {"r²SCAN+rVV10": 0.109, "PBEsol": 0.11, "RPBE": 0.071}, "barrier for exchange with a surface atom": {"r²SCAN+rVV10": 0.434, "PBEsol": 0.326, "RPBE": 0.167}, "adsorption energy": {"r²SCAN+rVV10": -3.307, "PBEsol": -3.448, "RPBE": -2.509}}, "agreement_between_methods": ["The barrier for hopping spans 0.039 eV among these 3 methods, or 40% of their mean size.", "The adsorption energy spans 0.939 eV among these 3 methods, or 30% of their mean size.", "Of the easiest hop and exchange, the easiest hop is lower in r²SCAN+rVV10, PBEsol and RPBE.", "They agree on the sign of each energy that more than one of them gives."], "rates_per_second": {"about": "At 25, 100, 250 and 400 °C, for crossing one copy of that saddle from the site that its barrier counts from, by transition-state theory with no tunnelling or recrossing. Every method takes r²SCAN+rVV10's prefactors, which treat the adatom alone, on a held slab, as a quantum harmonic oscillator. The prefactors haven't been checked against measurements, and an error of 0.1 eV in a barrier changes a rate 49-fold at 25 °C and 5.6-fold at 400 °C.", "hopping, in the easiest direction": {"prefactor": "3.4e12, 3.4e12, 3.4e12, 3.4e12 (from vibrations of 4.4, 4.4 and 5.2 THz at the site, and 5.3 and 5.7 THz across the saddle)", "note": "The barrier is under 3 kT from 25 °C in RPBE, and from 250 °C in r²SCAN+rVV10 and PBEsol. The motion is then no longer by separate hops, and the rate is only a scale.", "r²SCAN+rVV10": "4.9e10, 1.1e11, 3.0e11, 5.1e11", "PBEsol": "4.7e10, 1.1e11, 2.9e11, 5.1e11", "RPBE": "2.1e11, 3.7e11, 7.0e11, 9.9e11", "fastest_over_slowest": "4.6, 3.4, 2.4, 2"}, "exchange with a surface atom": {"prefactor": "3.4e12, 3.4e12, 3.4e12, 3.4e12 (assumed to be that for hopping in the easiest direction, so these rates may be tenfold off or more)", "note": "The barrier is under 3 kT from 400 °C in RPBE. The motion is then no longer by separate hops, and the rate is only a scale.", "r²SCAN+rVV10": "1.6e5, 4.6e6, 2.2e8, 1.9e9", "PBEsol": "1.0e7, 1.3e8, 2.4e9, 1.2e10", "RPBE": "5.1e9, 1.9e10, 8.3e10, 1.9e11", "fastest_over_slowest": "3.3e4, 4.0e3, 3.7e2, 1.0e2"}}, "routes_in_r²SCAN+rVV10": {"barrier for hopping, in the easiest direction": "Routes of this height span the whole plane. On the corrected potential one of them has 2 moves, of 1.7 and 1.7 Å, and advances by (1.5, -2.6) Å.", "barrier for exchange with a surface atom": "On the corrected potential the Au atom that is pushed out ends 3.1 Å from where the adatom was."}, "sites_and_saddles_in_r²SCAN+rVV10": {"lowest site": {"place": "an fcc hollow (above no atom of the second layer)", "nearest_neighbours_A": "3 Au at 2.49", "height_over_the_clean_slab's_outermost_atom_A": 1.57, "most_displaced_atom_of_the_slab": "Au, by 0.26 Å", "adatom's_Bader_charge_e": 0.5, "adatom's_Hirshfeld_moment_muB": 2.19, "cell's_moment_muB": 2.24, "change_in_the_work_function_eV": -0.3, "atoms_around_the_adatom_A": "Co 0.00 0.00 0.00; Au -0.01 1.97 -1.51; Au 1.71 -0.99 -1.51; Au -1.71 -0.99 -1.51; Au 2.96 1.71 -1.56; Au -0.01 -3.43 -1.56; Au -2.98 1.71 -1.56; Au 1.45 0.84 -3.80; Au 0.00 -1.69 -3.81; Au -1.47 0.84 -3.81"}, "saddle of the hop": {"energy_over_the_lowest_site_eV": 0.109, "place": "a bridge", "nearest_neighbours_A": "2 Au at 2.45, 1 Au at 2.77, 1 Au at 2.80", "height_over_the_clean_slab's_outermost_atom_A": 1.58, "most_displaced_atom_of_the_slab": "Au, by 0.37 Å", "adatom's_Bader_charge_e": 0.5, "adatom's_Hirshfeld_moment_muB": 2.18, "cell's_moment_muB": 2.15, "change_in_the_work_function_eV": -0.29, "adatom's_rough_share_of_the_motion_along_the_path": 0.81, "atoms_around_the_adatom_A": "Co 0.00 0.00 0.00; Au 0.91 -1.63 -1.59; Au -0.96 1.60 -1.59; Au 2.05 1.18 -1.45; Au -2.07 -1.20 -1.45; Au 0.69 0.40 -3.82"}, "saddle of the exchange": {"energy_over_the_lowest_site_eV": 0.434, "nearest_neighbours_A": "1 Au at 2.38, 2 Au at 2.44, 1 Au at 2.82", "height_over_the_clean_slab's_outermost_atom_A": 0.71, "most_displaced_atom_of_the_slab": "Au, by 1.09 Å, with its neighbours 1 Co at 2.38, 2 Au at 2.59, 2 Au at 2.84 Å", "adatom's_Bader_charge_e": 0.6, "adatom's_Hirshfeld_moment_muB": 2.1, "cell's_moment_muB": 2.05, "change_in_the_work_function_eV": 0.04, "adatom's_rough_share_of_the_motion_along_the_path": 0.5, "atoms_around_the_adatom_A": "Co 0.00 0.00 0.00; Au 0.00 -2.38 -0.10; Au 1.87 1.42 -0.65; Au -1.87 1.42 -0.65; Au 0.00 0.26 -2.81; Au -2.58 -1.30 -0.58; Au 2.58 -1.30 -0.58; Au 0.00 3.65 -0.71; Au 1.42 -2.31 -2.96; Au -1.43 -2.31 -2.96"}, "end of the exchange": {"nearest_neighbours_A": "1 Au at 2.49, 1 Au at 2.55, 1 Au at 2.69, 1 Au at 2.72, 1 Au at 2.77, 2 Au at 2.81", "height_over_the_clean_slab's_outermost_atom_A": -0.19, "most_displaced_atom_of_the_slab": "Au, by 2.11 Å, with its neighbours 1 Co at 2.49, 1 Au at 2.67, 1 Au at 2.68 Å", "place": "in the place of the atom that it pushed out", "adatom's_Bader_charge_e": 0.64, "adatom's_Hirshfeld_moment_muB": 2.08, "cell's_moment_muB": 2.15, "change_in_the_work_function_eV": -0.07, "atoms_around_the_adatom_A": "Co 0.00 0.00 0.00; Au -0.16 -1.72 1.79; Au -0.12 1.41 -2.12; Au 1.38 2.30 0.20; Au 1.32 -1.22 -2.04; Au -1.62 2.23 0.20; Au -1.55 -1.19 -2.01; Au 2.79 -0.31 0.20; Au -3.05 -0.32 0.20; Au 1.57 -3.06 0.23; Au -1.85 -3.06 0.22; Au 2.85 1.38 -2.09; Au -3.11 1.38 -2.09"}, "other site 1": {"energy_over_the_lowest_site_eV": 0.035, "place": "an hcp hollow (above an atom of the second layer)", "nearest_neighbours_A": "3 Au at 2.48", "height_over_the_clean_slab's_outermost_atom_A": 1.5, "most_displaced_atom_of_the_slab": "Au, by 0.30 Å", "adatom's_Bader_charge_e": 0.51, "adatom's_Hirshfeld_moment_muB": 2.19, "cell's_moment_muB": 2.19, "change_in_the_work_function_eV": -0.26, "atoms_around_the_adatom_A": "Co 0.00 0.00 0.00; Au 0.00 -2.02 -1.45; Au 1.75 1.01 -1.45; Au -1.75 1.01 -1.45; Au 0.00 0.00 -3.65; Au 0.00 3.44 -1.48; Au -2.98 -1.72 -1.48; Au 2.98 -1.72 -1.48"}}, "clean_surface": {"work_function_eV": {"r²SCAN+rVV10": 5.1, "PBEsol": 5.15, "RPBE": 4.85}, "top_layer's_d_band_centre_from_the_Fermi_level_eV": {"r²SCAN+rVV10": {"Au": -3.59}}}, "free_atom": {"moment_muB": {"r²SCAN+rVV10": 3.0, "PBEsol": 3.0, "RPBE": 3.0}}, "run_times": ["r²SCAN+rVV10 relaxation of a bulk metal in the DFT code (1 atoms): 8 s on 8 vCPUs (AMD EPYC).", "r²SCAN+rVV10 relaxation of a clean slab (64 atoms): 360 s on 16 vCPUs (AMD EPYC).", "search for sites and paths on the learned potential PET-OMat-S v1.0.0 (65 atoms): 147 s on 8 vCPUs (AMD EPYC).", "r²SCAN+rVV10 single points that steer the search in the DFT code, 6 runs (65 atoms): 24 to 43 s each on one H100.", "search for sites and paths on the learned potential PET-OMat-S v1.0.0, corrected to the DFT points so far, 5 runs (65 atoms): 95 to 214 s each on 8 vCPUs (AMD EPYC, Intel Xeon).", "r²SCAN+rVV10 points that settle a minimum, and its search for lower states, in the DFT code, 4 runs (65 atoms): 38 to 111 s each on one H100.", "r²SCAN+rVV10 points that settle a saddle, and its search for lower states, in the DFT code, 3 runs (65 atoms): 79 to 727 s each on one H100.", "r²SCAN+rVV10 single point of a clean slab, with the search for lower states, in the DFT code (64 atoms): 27 s on one H100.", "r²SCAN+rVV10 states of a free atom in the DFT code (1 atoms): 152 s on 8 vCPUs (AMD EPYC).", "r²SCAN+rVV10 single points for the adatom's vibrations in the DFT code, 2 runs (65 atoms): 68 to 83 s each on one H100.", "PBEsol relaxation of a bulk metal in the DFT code (1 atoms): 7 s on 8 vCPUs (AMD EPYC).", "PBEsol relaxation of a clean slab, 2 runs (64 atoms): 19 to 255 s each on 16 vCPUs (AMD EPYC).", "PBEsol single point of a clean slab, with the search for lower states, in the DFT code (64 atoms): 622 s on 16 vCPUs (Intel Xeon).", "PBEsol states of a free atom in the DFT code (1 atoms): 26 s on 8 vCPUs (AMD EPYC).", "PBEsol points that settle a minimum, and its search for lower states, in the DFT code, 2 runs (65 atoms): 27 to 33 s each on one H100.", "PBEsol points that settle a saddle, and its search for lower states, in the DFT code, 2 runs (65 atoms): 44 to 45 s each on one H100.", "RPBE relaxation of a bulk metal in the DFT code (1 atoms): 7 s on 8 vCPUs (AMD EPYC).", "RPBE relaxation of a clean slab, 2 runs (64 atoms): 25 to 444 s each on 16 vCPUs (AMD EPYC, Intel Xeon).", "RPBE single point of a clean slab, with the search for lower states, in the DFT code (64 atoms): 649 s on 16 vCPUs (Intel Xeon).", "RPBE states of a free atom in the DFT code (1 atoms): 30 s on 8 vCPUs (AMD EPYC).", "RPBE points that settle a minimum, and its search for lower states, in the DFT code, 2 runs (65 atoms): 31 to 43 s each on one H100.", "RPBE points that settle a saddle, and its search for lower states, in the DFT code, 2 runs (65 atoms): 74 to 196 s each on one H100."]}